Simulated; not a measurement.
{"formula": "YRh6Sb4", "space_group": "P-6m2", "property": "relaxed structure and formation energy", "method": {"name": "r²SCAN", "program": "dft", "known_error": "On compounds other than oxides and halides in our tests, it missed measured formation enthalpies by 0.06 eV per atom and volumes by 1.6% on average. Its competing phases and elements may have used any of our builds. Put on one zero, their energies agreed within 0.13 meV per atom in nine of ten, but about one magnetic run in fifty ended in another state."}, "notes": ["A learned potential took the relaxation's first steps, and DFT finished it. No distortion of lower symmetry was looked for, except any that an order of spins or orbitals brings, so the crystal may be unstable against one.", "The values with spin–orbit coupling rest on a further run, with no atom moved. All the others leave it out.", "The hull is built from a list of measured and predicted phases of these elements, in the same method. Most of those were relaxed by a learned potential and then loosely by DFT, which in a few left the potential's cell as it was.", "In our tests the cohesive energies of 22 transition metals missed by 0.4 eV per atom on average, and a compound carries its elements' errors in proportion.", "The states at the Fermi level are averaged over about 0.1 eV.", "A label such as Rh1 counts that element's sites, in the structure's order.", "The formation energy is relative to hcp Y (ferromagnetic in r²SCAN, unlike the real metal; the moments lower that metal by about 40 meV per Y atom), fcc Rh and rhombohedral Sb.", "Our list of phases has no other structure of this formula, so none was compared."], "values": {"formation_energy_eV_per_atom": -0.636, "energy_above_hull_meV_per_atom": 0, "cohesive_energy_eV_per_atom": 4.9, "band_gap_eV": 0.0, "states_at_fermi_level_per_eV_per_atom": 0.5, "unenhanced_sommerfeld_coefficient_mJ_per_K2_per_mol_of_atoms": 1.17, "density_g_per_cm3": 9.97, "volume_Å3_per_atom": 18.06, "magnetic_order": "none", "formation_energy_with_spin_orbit_eV_per_atom": -0.628, "band_gap_with_spin_orbit_eV": 0.0, "states_at_fermi_level_with_spin_orbit_per_eV_per_atom": 0.5, "dimensions_of_bonding": 3, "is_polar": false, "nearest_neighbours_Å": {"Rh–Sb": 2.56, "Y–Sb": 3.2}, "neighbours": {"Y": "6 Sb at 3.20 Å and 6 Rh at 3.28 Å", "Rh1": "5 Sb (1 at 2.65 and 4 at 2.69 Å) and 6 Rh (2 at 3.01 and 4 at 3.07 Å)", "Rh2": "4 Sb (2 at 2.56 and 2 at 2.67 Å), 6 Rh at 3.07 Å and 2 Y at 3.28 Å", "Sb1": "9 Rh (3 at 2.65 and 6 at 2.67 Å) [tricapped trigonal prism]", "Sb2": "6 Rh (2 at 2.56 and 4 at 2.69 Å) and 2 Y at 3.20 Å"}, "shortest_distances_of_other_pairs_Å": {"Sb–Sb": 3.26, "Y–Y": 3.98}, "lowest_mixture_of_other_formulas": [{"formula": "Rh3Sb2", "space_group": "Cmcm", "share_of_atoms": 0.584, "formation_energy_eV_per_atom": -0.449, "structure_is_from": "our own calculations"}, {"formula": "Y4Rh7Sb6", "space_group": "Im-3m", "share_of_atoms": 0.221, "formation_energy_eV_per_atom": -0.958, "structure_is_from": "OQMD"}, {"formula": "Y3Rh8Sb4", "space_group": "Fm-3m", "share_of_atoms": 0.195, "formation_energy_eV_per_atom": -0.783, "structure_is_from": "Alexandria"}], "energy_above_that_mixture_meV_per_atom": -9}, "structure": {"cell": {"a": 7.591, "c": 3.982}, "sites": [["Y", "1a", 0, 0, 0], ["Rh", "3j", 0.5346, 0.4654, 0], ["Rh", "3k", 0.1986, 0.8014, 0.5], ["Sb", "1c", "1/3", "2/3", 0], ["Sb", "3k", 0.8098, 0.1902, 0.5]], "relaxed_in": "r²SCAN", "before_relaxation": {"source": "a calculated one, made by putting other elements into a structure from the Materials Project or the Crystallography Open Database and relaxing it with the learned potential PET-OMat", "space_group": "P-6m2", "cell": {"a": 7.631, "c": 4.015}, "sites": [["Y", "1a", 0, 0, 0], ["Rh", "3j", 0.5347, 0.4653, 0], ["Rh", "3k", 0.199, 0.801, 0.5], ["Sb", "1c", "1/3", "2/3", 0], ["Sb", "3k", 0.8099, 0.1901, 0.5]]}}, "notes_on_the_results": {"notes": ["The relaxed crystal is itself among the listed phases, one from OQMD.", "No lower state came from starting with parallel or opposed spins."]}, "run_times": {"relaxation_and_ground_state": ["The learned potential PET-MAD, first guess at the structure, which DFT may not use (11 atoms): 10 s on 4 vCPUs (Intel Xeon).", "r²SCAN single point, 10 runs (11 atoms): from 8 s (225 k-points, light settings) to 34 s (225 k-points, spin-polarised, light settings) on 4 vCPUs, summing to 3.9 min.", "r²SCAN single point, 4 runs (spin-polarised, light settings): from 6 s (11 atoms, 225 k-points) to 44 s (22 atoms, 162 k-points) on 16 vCPUs (AMD EPYC), summing to 84 s.", "r²SCAN relaxation (11 atoms, 250 k-points, 5 steps): 16 s on 4 vCPUs (Intel Xeon 6975P-C).", "r²SCAN single point with band energies (11 atoms, 270 k-points, bands at 128 k-points): 65 s on 4 vCPUs (Intel Xeon Platinum 8488C).", "r²SCAN single point with density of states (11 atoms, 128 k-points, 1,024-point k-mesh for the density of states): 20 s on 4 vCPUs (Intel Xeon 6975P-C).", "r²SCAN+SOC single point with density of states (11 atoms, 128 k-points, 1,024-point k-mesh for the density of states): 3.7 min on 4 vCPUs (Intel Xeon Platinum 8175M).", "Together these used 60 vCPU-minutes."]}}